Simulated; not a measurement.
{"formula": "Rh2PtSb", "space_group": "Immm", "property": "Mössbauer parameters", "of": {"nucleus": "121Sb"}, "method": {"name": "r²SCAN", "program": "dft", "known_error": "In our tests its isomer shifts missed 16 measured ones by 0.5 mm/s on average, and its quadrupole couplings missed 83 measured ones of various elements, three of them Sb's, by 10% in the median."}, "notes": ["The parameters are for atoms at rest. Velocities are for the γ ray of 37.13 keV. The coupling is eQVzz, for the ground level's tabulated quadrupole moment Q of −543 mb (Stone, IAEA, INDC(NDS)-0833, 2021).", "The isomer shift is against InSb, from the density at the nucleus by a straight line that is fitted to the measured shifts of 16 sites. In our tests that line put InSb itself at +0.47 mm/s, and not at zero. How well it ranks similar crystals hasn't been tested.", "Spin–orbit coupling is left out, which can move the gradients at and beside Pt and Sb. In our tests it moved some heavy elements' by next to nothing, and Bi's in Bi₂Se₃ by over half."], "caution": "The crystal's structure or ground state is in some doubt; see the notes after the results.", "structure": {"cell": {"a": 4.009, "b": 4.2, "c": 7.438}, "sites": [["Rh", "4i", 0, 0, 0.2601], ["Pt", "2b", 0, 0.5, 0.5], ["Sb", "2d", 0.5, 0, 0.5]], "relaxed_in": "r²SCAN", "starting_structure": "a calculated one from the Alexandria database"}, "values": {"sites": {"Sb": {"isomer_shift_mm_per_s": 2.63, "quadrupole_coupling_mm_per_s": -5.59, "Vzz_1e21_V_per_m2": 12.8, "asymmetry": 0.35, "Vzz_axis": "along b"}}}, "ground_state": {"method": "r²SCAN", "program": "dft", "energy_above_hull_meV_per_atom": 89, "magnetic_order": "none"}, "notes_on_the_results": {"notes": ["By Löwdin's projections, Sb's valence shell holds 1.51 s and 3.21 p electrons, of which the p orbital along the axis of Vzz holds 1.03 electrons, and the two across it 1.09 each on average. These counts move charge from anions to cations, so they compare only between sites with like neighbours, and to about 0.03 electron. In our tests an imbalance of under 0.2 electron followed the gradient poorly. In a few test crystals an s electron was worth about −19 mm/s of shift, and a p electron +1.", "The remaining notes are on the crystal's structure and ground state.", "Another structure of this formula, one from Alexandria in space group P4/mmm, lies 75 meV per atom below the crystal."]}, "run_times": {"this_property": ["r²SCAN single point with electric field gradients, 2 runs (4 atoms): 20 s (6,400 k-points) and 37 s (16,384 k-points) on 16 vCPUs (Intel Xeon).", "r²SCAN single point (4 atoms, 3,456 k-points): 63 s on 4 vCPUs (Intel Xeon).", "Together these used 19 vCPU-minutes."]}}